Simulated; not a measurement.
{"what": "Modifying a surface, as before an etch: O replaced by S, on bare wurtzite ZnO(10-10)", "coverage": "1 exchange in the cell, which is 0.7 per nm², or 1/8 for each (1×1) cell of the unreconstructed face", "series": "The coverage changes, through 1, 2, 4, 6, 8 and 12 in the cell.", "method": "Plane-wave PAW DFT in our DFT code, with a smooth cutoff centred on 570 eV, a Γ-centred 2×2 mesh, a dipole correction, and Gaussian smearing of 0.02 eV, extrapolated to zero. Slabs and gases were relaxed in r²SCAN+rVV10. RPBE, rev-vdW-DF2 and HSE06 are single points on the r²SCAN+rVV10 structures and lattice, and of those only rev-vdW-DF2 has dispersion. The cell keeps the untreated lattice, so a modified layer can be strained. Energies have no zero-point, thermal or spin–orbit terms, and none is a barrier. Each slab's energy had a search for lower electronic states, spin-polarised ones included (a lighter one in HSE06). Each gas is the lowest of a few shapes, in each functional's own lowest spin, which needn't be the measured ground state.", "starting_surface": "Zn₆₄O₆₄, over 134.1 Å². The slab was cut from the bulk crystal, with 4 bilayers, of which the lowest 2 are held. Its back is bare and relaxed.", "search": "Basin hopping with short anneals, on the learned potentials PET-MAD-XS and PET-MAD-S (1.6), which have no spin, tried 7,277 structures, with the added atoms on the surface, in its bonds and beneath it. The surface's own atoms could move, but none was added or lost beyond the exchange, which fixes only the net composition. A structure didn't count if a molecule had come off, if two like added atoms had bonded, if one lay among the held atoms, or if it stood over 6 Å above the starting top. DFT calculated 2 of them and relaxed 2, with PET-MAD-S choosing the optimiser's steps. The lowest in this cell needn't be the real surface's form, nor one that it can reach.", "known_errors": "This surface's values haven't been checked against measurements. On elemental metals, r²SCAN+rVV10 overbound 14 measured adatoms by a mean 12% of their bonds (0.41 eV), and RPBE erred by 5%. Against nine measured enthalpies of reactions among main-group gases, the bare electronic energies were off by a mean 2% (0.16 eV) in r²SCAN+rVV10, 8% in RPBE, 5% in rev-vdW-DF2 and 2% in HSE06. Against four of tungsten's fluorides, which also lack spin–orbit coupling, r²SCAN+rVV10 overbound by a mean 7% (0.9 eV). Removal energies haven't been checked against measurements, and aren't etch rates. They can jump by several eV between coverages, with how well the hole heals. Of about 1,600 whose remaining atoms another calculation also reached, a fifth were over 10% lower with the rest in its lowest known form. RPBE's removal energies can be far below the others'. In one test each on Si, TiN and HfO₂, relaxing the slabs in RPBE at its own volume raised them by 1, 5 and 19% (up to 0.65 eV), which closed under a fifth of that difference. A second search, twice as hard and from another seed, ended over 0.05 eV a cell above or below the first in 3 of 78 plain overlayers, and in 33 of 76 rebuilt layers. Those 33 differed by a median 3% of the mean reaction energy (0.04 eV), and four by over 10%. On the same structures and one k-point, VASP differed from our DFT code by a mean 0.7% in both 173 reaction energies (0.01 eV) and 100 removal energies (0.03 eV).", "lowest_structure_in_r²SCAN+rVV10": "The added atoms lie on the surface, and break none of its back bonds.", "reaction_energies_eV (negative is downhill)": [{"reaction": "O(surface) + H₂S(g) → S(surface) + H₂O(g)", "mean_from_the_starting_surface": {"r²SCAN+rVV10": -1.22, "RPBE": -1.11, "rev-vdW-DF2": -1.15, "HSE06": -1.24}, "methods_on_its_sign": "they agree"}, {"reaction": "O(surface) + 1/2 S₂(g) → S(surface) + 1/2 O₂(g)", "mean_from_the_starting_surface": {"r²SCAN+rVV10": 0.44, "RPBE": 0.49, "rev-vdW-DF2": 0.51, "HSE06": 0.44}, "methods_on_its_sign": "they agree"}], "the_modified_layer": {"about": "All in r²SCAN+rVV10, as means over each group. For the surface's own atoms, two numbers are the values before and after the modification. Bonds are judged by distance. A back bond joins two of the starting surface's atoms, other than H and terminal groups, and counts as broken once it's 25% longer or another atom has gone into it. ICOHP (more negative for a stronger covalent bond, and not a bond energy) and the bond order ICOBI come from our DFT code's own, still provisional projection, and compare only between bonds of the same elements. Bader's charges are left out where their basins are in doubt. Löwdin's depend on the projection, and show only trends.", "added_atoms": [{"atoms": "1 S, bonded to 3 Zn", "height_over_those_Å": 1.31, "Bader_charge_e": -0.9, "Löwdin_charge_e": -0.99, "S–Zn": {"length_Å": 2.256, "range_Å": [2.2, 2.29], "ICOHP_eV": -2.51, "ICOBI": 0.42}}], "lowest_and_highest_added_atom_over_the_starting_top_Å": [0.72, 0.72], "mean_distance_to_the_nearest_like_added_atom_Å": {"S": 10.39}, "the_surface's_atoms": [{"atoms": "3 Zn, bonded to 1 S of the added atoms", "rise_Å": 0.06, "Bader_charge_e": [1.27, 1.16], "change_of_Löwdin_charge_e": -0.07, "back_bonds_an_atom": {"before": 3.7, "kept": 2.7, "lost_in_the_exchange": 1.0}, "kept_back_bonds": {"to": "O", "length_Å": [1.959, 1.956], "ICOHP_eV": [-2.03, -2.01], "ICOBI": [0.252, 0.246]}}], "broken_back_bonds_in_the_cell": 0}, "levels_eV": {"about": "The edges are the highest filled and lowest empty levels on the mesh, from the vacuum over the top face. The whole slab's are often states of its untreated back. They are a thin slab's, which may be surface states, and aren't the bulk's ionisation energy or electron affinity.", "edges": {"r²SCAN+rVV10": {"before": {"whole_slab": [-5.91, -4.65]}, "after": {"whole_slab": [-5.93, -4.75]}}, "HSE06": {"before": {"whole_slab": [-6.7, -4.17]}, "after": {"whole_slab": [-6.63, -4.28]}}}, "rise_of_the_vacuum_level_over_the_held_atoms'_potential": {"r²SCAN+rVV10": 0.12, "RPBE": 0.12, "rev-vdW-DF2": 0.09, "HSE06": 0.13}}, "other_structures": {"others_that_r²SCAN+rVV10_relaxed_to_within_0.01_to_0.2_eV_a_cell": 0, "some_with_other_sites_or_bonds (which needn't be the next lowest)": [{"r²SCAN+rVV10_energy_above_this_one_eV_a_cell": 0.93, "added_atoms": "1 S bonded to 4 Zn, with at least one of those over 0.6 Å above it. Broken bonds of the surface's own: 0."}]}, "structure": {"about": "Relaxed in r²SCAN+rVV10, in Cartesian Å, and without its 64 deepest atoms.", "cell": [[12.903, 0.0, 0.0], [0.0, 10.392, 0.0], [0.0, 0.0, 29.0]], "added": ["S 4.84 4.66 12.04"], "others": ["O 11.29 4.55 11.32", "O 11.29 9.76 11.32", "O 1.61 9.76 11.31", "O 8.07 9.76 11.31", "O 4.84 9.72 11.31", "O 1.57 4.54 11.29", "O 8.11 4.54 11.28", "Zn 4.84 2.67 11.12", "Zn 4.84 7.90 10.99", "Zn 11.29 2.74 10.98", "Zn 1.62 2.73 10.97", "Zn 11.29 7.95 10.97", "Zn 8.06 2.73 10.97", "Zn 8.07 7.95 10.97", "Zn 1.61 7.95 10.97", "Zn 3.20 5.17 10.53", "Zn 6.48 5.17 10.52", "Zn 9.68 10.36 10.50", "Zn 12.90 10.36 10.50", "Zn 6.45 10.34 10.49", "Zn 3.23 10.34 10.49", "Zn 12.88 5.17 10.48", "Zn 9.70 5.17 10.48", "O 3.25 1.92 10.36", "O 6.43 1.92 10.36", "O 9.68 1.93 10.35", "O 0.00 1.93 10.35", "O 9.68 7.13 10.35", "O 12.90 7.13 10.35", "O 3.21 7.13 10.33", "O 6.47 7.13 10.33", "O 3.24 4.54 8.60", "O 6.44 4.54 8.60", "O 0.00 9.73 8.55", "O 9.68 9.73 8.55", "O 3.23 9.73 8.54", "O 6.45 9.73 8.54", "O 0.00 4.53 8.53", "O 9.68 4.53 8.53", "Zn 3.24 2.57 8.46", "Zn 6.44 2.57 8.46", "Zn 0.00 2.58 8.44", "Zn 9.68 2.58 8.44", "Zn 9.68 7.77 8.43", "Zn 0.01 7.77 8.43", "Zn 3.23 7.78 8.43", "Zn 6.45 7.78 8.43", "Zn 1.63 5.14 7.65", "Zn 8.05 5.14 7.65", "Zn 4.84 5.15 7.64", "Zn 11.29 10.35 7.64", "Zn 8.07 10.36 7.64", "Zn 1.61 10.36 7.64", "Zn 4.84 10.35 7.64", "Zn 11.29 5.15 7.63", "O 1.62 1.94 7.56", "O 8.06 1.94 7.56", "O 4.84 1.94 7.56", "O 11.29 1.93 7.56", "O 11.29 7.13 7.56", "O 4.84 7.12 7.55", "O 8.06 7.12 7.55", "O 1.62 7.12 7.55"]}, "run_times": ["r²SCAN+rVV10 relaxation of the starting surface in our DFT code, with other functionals' single points (128 atoms): 846 s on 16 vCPUs (AMD EPYC).", "r²SCAN+rVV10 relaxations of a gas in our DFT code, with other functionals' single points, 4 runs (2 to 3 atoms): 143 to 800 s each on 8 vCPUs (AMD EPYC).", "relaxations with the treatment undone, on the learned potential PET-MAD-S (1.6): 208 s on 16 vCPUs (Intel Xeon).", "HSE06 single points in our DFT code, from r²SCAN+rVV10's states, 2 runs (128 atoms): 44 to 46 s each on one H200.", "basin hopping on the learned potentials PET-MAD-XS and PET-MAD-S (1.6), 2 runs (128 atoms): 944 to 1,216 s each on 16 vCPUs (AMD EPYC, Intel Xeon).", "r²SCAN+rVV10 relaxations of a coverage's candidates in our DFT code, with other functionals' single points (128 atoms): 1,182 s on 16 vCPUs (AMD EPYC)."]}